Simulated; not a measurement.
{"series": "cyclo[CCH(O)CH2CH2CCHCH2CH]* → cyclo[CCH(O)CH2CH2CCHCHCH]* + H*, on the clean faces of conductors", "what_changes": "the face", "about": "These values are gathered from the members' own records, and the series may have further members that aren't given here. A pair of members is compared in the methods that have both. The methods disagree on it if two put it in opposite orders, each by more than any stated margin, and it's otherwise too close to tell if one is within that margin. Signs are counted likewise. A percentage is null where the mean size is within the margin. Agreement between methods doesn't show that they're right.", "quantities": [{"quantity": "the reaction's energy, in eV", "methods_and_checks": ["Plane-wave PAW DFT. rev-vdW-DF2 made the structures and vibrations, from starts that learned potentials proposed, and r²SCAN+rVV10, optB88-vdW and RPBE are single points on those structures. optB88-vdW is close kin to rev-vdW-DF2, so their agreement shows little, and RPBE has no dispersion, so it binds large fragments too weakly. A star marks what is adsorbed. Each fragment is alone in its cell on a clean face, where a film that grows is crowded and rough. Energies are electronic, with no zero-point energy unless they say so. Against 9 binding energies of H, O and small molecules on Ru, Rh and Ir, derived from measurements, the mean absolute error was 0.33 eV (29% of the mean size) in rev-vdW-DF2, 0.49 (43%) in r²SCAN+rVV10, 0.33 (29%) in optB88-vdW and 0.29 (25%) in RPBE. In rev-vdW-DF2, all of them were too strong. RPBE's error is mostly that of NH₃ and two alkanes, which it binds too weakly or not at all. In rev-vdW-DF2, 7 differences between them of over 0.2 eV (0.61 on average) were 25% off, and 100% had the right sign. So rev-vdW-DF2 missed our pass mark (0.2 eV and 25%, with differences under 50% off and 85% right in sign). Trends between faces are barely tested. No measured case had a halogen, a precursor or a large ligand, or was on Mo or a compound."], "members": [{"member": "Rh(111)", "rev-vdW-DF2": -0.65, "r²SCAN+rVV10": -0.76, "optB88-vdW": -0.56, "RPBE": -0.55}, {"member": "Rh(211)", "rev-vdW-DF2": -0.64, "r²SCAN+rVV10": -0.74, "optB88-vdW": -0.58, "RPBE": -0.57}], "agreement": {"margin": 0.05, "all methods but RPBE": {"on_each_member's_sign": {"agree": 2, "disagree": 0}, "on_each_pair's_order": {"agree": 0, "disagree": 0, "too_close_to_tell": 1}}, "all methods": {"on_each_member's_sign": {"agree": 2, "disagree": 0}, "on_each_pair's_order": {"agree": 0, "disagree": 0, "too_close_to_tell": 1}}, "r²SCAN+rVV10 against rev-vdW-DF2": {"on_each_member's_sign": {"agree": 2, "disagree": 0}, "on_each_pair's_order": {"agree": 0, "disagree": 0, "too_close_to_tell": 1}, "mean_difference": -0.105, "mean_absolute_difference_as_percent_of_the_mean_size": 16.3, "mean_absolute_difference_in_changes_between_members_as_percent_of_their_mean_size": null}, "optB88-vdW against rev-vdW-DF2": {"on_each_member's_sign": {"agree": 2, "disagree": 0}, "on_each_pair's_order": {"agree": 0, "disagree": 0, "too_close_to_tell": 1}, "mean_difference": 0.075, "mean_absolute_difference_as_percent_of_the_mean_size": 11.6, "mean_absolute_difference_in_changes_between_members_as_percent_of_their_mean_size": null}, "RPBE against rev-vdW-DF2": {"on_each_member's_sign": {"agree": 2, "disagree": 0}, "on_each_pair's_order": {"agree": 0, "disagree": 0, "too_close_to_tell": 1}, "mean_difference": 0.085, "mean_absolute_difference_as_percent_of_the_mean_size": 13.2, "mean_absolute_difference_in_changes_between_members_as_percent_of_their_mean_size": null}}}, {"quantity": "the barrier, as the rise from the reactants to the highest of them, the top and the products, in eV", "methods_and_checks": ["Plane-wave PAW DFT. rev-vdW-DF2 made the structures and vibrations, from starts that learned potentials proposed, and r²SCAN+rVV10, optB88-vdW and RPBE are single points on those structures. optB88-vdW is close kin to rev-vdW-DF2, so their agreement shows little, and RPBE has no dispersion, so it binds large fragments too weakly. A star marks what is adsorbed. Each fragment is alone in its cell on a clean face, where a film that grows is crowded and rough. Energies are electronic, with no zero-point energy unless they say so. Against 15 barriers of small molecules on Ru, Rh, Ir and NiAl, derived from measurements (three are those of functionals that match molecular beams, one of them RPBE), the mean absolute error was 0.41 eV (46% of the mean size) in rev-vdW-DF2, 0.50 (55%) in r²SCAN+rVV10, 0.35 (39%) in optB88-vdW and 0.16 (18%) in RPBE. On average rev-vdW-DF2 put the 7 from the gas 0.56 eV (77%) too low, the 5 splittings on the surface 0.29 eV (31%) too low and the 3 recombinations 0.28 eV (22%) too high. In rev-vdW-DF2, 29 differences between them of over 0.2 eV (0.87 on average) were 58% off, and 86% had the right sign. So rev-vdW-DF2 missed our pass mark (0.2 eV and 25%, with differences under 50% off and 85% right in sign). RPBE met it. Trends between faces are barely tested. No measured case had a halogen, a precursor or a large ligand, or was on Mo or a silicide."], "members": [{"member": "Rh(111)", "rev-vdW-DF2": 0.54, "r²SCAN+rVV10": 0.51, "optB88-vdW": 0.61, "RPBE": 0.6}, {"member": "Rh(211)", "rev-vdW-DF2": 0.48, "r²SCAN+rVV10": 0.45, "optB88-vdW": 0.55, "RPBE": 0.53}], "agreement": {"margin": 0.05, "all methods but RPBE": {"on_each_member's_sign": {"agree": 2, "disagree": 0}, "on_each_pair's_order": {"agree": 1, "disagree": 0}}, "all methods": {"on_each_member's_sign": {"agree": 2, "disagree": 0}, "on_each_pair's_order": {"agree": 1, "disagree": 0}}, "r²SCAN+rVV10 against rev-vdW-DF2": {"on_each_member's_sign": {"agree": 2, "disagree": 0}, "on_each_pair's_order": {"agree": 1, "disagree": 0}, "mean_difference": -0.03, "mean_absolute_difference_as_percent_of_the_mean_size": 5.9, "mean_absolute_difference_in_changes_between_members_as_percent_of_their_mean_size": 0.0}, "optB88-vdW against rev-vdW-DF2": {"on_each_member's_sign": {"agree": 2, "disagree": 0}, "on_each_pair's_order": {"agree": 1, "disagree": 0}, "mean_difference": 0.07, "mean_absolute_difference_as_percent_of_the_mean_size": 13.7, "mean_absolute_difference_in_changes_between_members_as_percent_of_their_mean_size": 0.0}, "RPBE against rev-vdW-DF2": {"on_each_member's_sign": {"agree": 2, "disagree": 0}, "on_each_pair's_order": {"agree": 1, "disagree": 0}, "mean_difference": 0.055, "mean_absolute_difference_as_percent_of_the_mean_size": 10.8, "mean_absolute_difference_in_changes_between_members_as_percent_of_their_mean_size": 16.7}}}]}